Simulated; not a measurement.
{"property": "migration barrier of a dopant or an impurity", "host": "HfO2", "host_structure": "polar orthorhombic", "guest": "Al", "defect": "interstitial Al", "charge": 3, "unpaired_electrons": 0, "choice_of_charge": "A rough first look in r²SCAN tried the charges +3 and +1. This one was taken as the lowest of those over part of the gap. It needn't be the stable one at a given Fermi level.", "definition": "The highest point of the lowest path that was found on which the guest can travel without end in at least one direction, counted from the defect's lowest form (a form is a relaxed local minimum), at a fixed charge and spin. As for diffusion in equilibrium, the path needn't pass through that form, though a guest that starts there has to get out of it first. The guest may take a host atom's site while that atom stays beside it (within 3.3 Å for the lowest form, unless the path has a lower one, and about 4.7 Å on the way, or 0.3 Å more in the larger cell). It leaves out the energy to form the defect, and any trapping at others.", "method": "Plane-wave PAW DFT in our DFT code, on the host's r²SCAN lattice, with the supercell fixed and all atoms free. Forms were relaxed from many starts and joined by climbing-image elastic bands, in r²SCAN at 420 eV, in 96 sites with one mean-value k-point. The search then went on from its low forms and hops in 288 sites with the Γ point. In all it took 104 relaxations and 73 bands in r²SCAN. r²SCAN's barrier is from single points on the deciding structures, at 520 eV with one mean-value k-point. HSE06's adds to each of those the change from r²SCAN to HSE06 in the 96-site cell, where both relaxed the forms and the bands. HSE06 had no search of its own. The barrier has no spin polarisation. Single points at 420 eV, with the searches' k-points, then tested the lowest form and the highest saddle against r²SCAN's triplet and, if that lay under 2.5 eV above, against a start with opposite spins. Warnings about magnetism can come from those. A charged cell has a uniform background, and no correction, which would nearly cancel in a barrier. There is no zero-point, thermal, spin–orbit or added dispersion term.", "known_errors": "Against measured barriers of interstitials, r²SCAN missed 13 in covalent semiconductors, mostly silicon, by 0.11 eV on average (at worst 0.75 too low); 5 of H, Li and He in TiO₂, SnO₂ and In₂O₃ by 0.42 eV on average (at worst 1.15 too low); and 10 loosely measured ones, most in nitrides, by 0.43 eV on average (at worst 1.15 too low). HSE06 did about as well. None was of a halogen or in HfO₂, ZrO₂ or Al₂O₃, and a measured barrier can include trapping or be along a harder direction. The search can miss a lower form or path. A second one, with other random starts and twice the effort, moved 3 of 97 barriers by over 0.1 eV. VASP, on the same structures, came within 0.02 eV of 18 r²SCAN barriers of closed-shell defects in hosts with a gap, on average, and 0.11 at worst.", "doubts": ["Some of these results are doubtful; see the notes after them."], "migration_barrier_eV": {"r2SCAN": 2.13, "HSE06": 2.26}, "r2SCAN_barrier_is_for_travel": "along [0 0 1]", "directions": {"about": "These are r²SCAN's as relaxed, and those by extent count from form A. Directions and planes are in the conventional cell, and stand for their equivalents, which together may span more dimensions than one path does. All but the lowest had a lighter search, and so are upper bounds.", "r2SCAN_barriers_by_extent_of_travel_eV": {"along [0 0 1]": 2.13, "within the (0 1 0) plane": 2.86, "in all three dimensions": 3.81}}, "path": {"about": "Structures and energies here are r²SCAN's as relaxed, before the final single points, and energies count from form A. A letter stands for all of a form's copies by symmetry, and a hop may be taken either way. Up to five of the lowest forms are listed, with those on the path. Other atoms than those named may lie well off their sites.", "forms": {"A": {"r2SCAN_energy_eV": 0.0, "is": "Al between the sites. Nearest to the guest are 6 O at 1.79 to 1.97 Å."}, "B": {"r2SCAN_energy_eV": 1.79, "is": "Al between the sites. Nearest to the guest are 4 O at 1.67 to 1.75 Å."}, "C": {"r2SCAN_energy_eV": 1.97, "is": "Al 0.9 Å from a site of Hf, with a displaced Hf atom 2.7 Å from it. Nearest to the guest are 5 O at 1.77 to 1.94 Å."}}, "hops": [{"hop": 1, "between": ["A", "B"], "largest_moves": "Al by 1.7 Å", "r2SCAN_energies_along_it_eV": [0.0, 0.29, 0.85, 1.66, 2.13, 1.93, 1.79], "is_the_highest": true}, {"hop": 2, "between": ["A", "B"], "largest_moves": "Al by 1.6 Å", "r2SCAN_energies_along_it_eV": [0.0, 0.26, 0.54, 1.45, 1.96, 1.79]}], "a_sequence_of_hops_that_repeats": [1, 2], "at_the_highest_saddle": "Nearest to the guest are 4 O at 1.70 to 1.91 Å."}, "r2SCAN_as_relaxed_by_sites_in_the_supercell_eV": {"96": 2.13, "288": 2.13, "96, for the larger cell's form and saddle": 2.13}, "structures": {"about": "The cells are the host's r²SCAN ones. The atoms are those within 4.5 Å of the guest, in Å from it, as r²SCAN relaxed them. The saddle needn't lie beside the lowest form.", "space_group": "Pca2_1 (29)", "conventional_cell_ang": [[5.246, 0.0, 0.0], [0.0, 5.03, 0.0], [0.0, 0.0, 5.059]], "supercell_ang": [[10.493, 0.0, 10.118], [10.493, 0.0, -10.118], [0.0, 15.091, -10.118]], "lowest_form": ["Al 0.00 0.00 0.00", "O 1.26 0.85 -0.94", "O -1.11 -1.13 0.98", "O -0.46 -1.17 -1.39", "O -0.06 1.31 1.38", "O 1.31 -1.11 0.84", "O -1.28 1.27 -0.80", "Hf -2.62 -0.21 -0.16", "Hf 0.47 2.68 -0.24", "Hf 0.77 -0.07 2.66", "Hf 0.43 -2.75 -0.18", "Hf 0.81 -0.26 -2.84", "O 2.08 -1.55 -1.47", "Hf 3.08 -0.20 -0.15", "O 2.55 0.79 1.72", "O -2.88 0.83 1.62", "O -0.12 1.45 -3.43", "O -0.62 -1.27 3.58", "O -0.14 -3.52 1.62", "Hf -1.90 2.47 2.31", "O -1.33 -3.55 -0.92", "Hf -1.93 -2.55 2.32", "O -3.31 -1.63 -1.47", "O -0.81 3.78 1.06", "O 1.81 3.47 1.08", "O -3.63 -1.55 1.10", "Hf -1.88 2.44 -2.75", "O -0.67 3.81 -1.49", "Hf -1.85 -2.59 -2.73", "O -0.80 -1.21 -3.96", "O 3.88 1.48 -0.91", "O 2.00 3.47 -1.47", "O -4.10 0.83 -0.99", "O -1.18 1.33 3.95", "O 2.04 -1.53 3.51", "O 2.52 0.77 -3.46", "O -2.74 0.74 -3.41"], "highest_saddle": ["Al 0.00 0.00 0.00", "O 1.52 0.50 0.56", "O -1.22 1.13 0.42", "O -0.16 -1.59 -0.65", "O 0.13 0.88 -1.69", "O -0.51 -1.26 1.77", "Hf 1.22 -0.81 -2.12", "Hf -2.37 -0.53 1.07", "Hf 0.75 2.41 0.97", "O 2.32 -1.78 -0.59", "O 0.19 1.28 2.78", "Hf 0.72 -2.95 0.81", "Hf -1.65 2.12 -1.67", "O -2.44 0.41 -2.41", "O 2.10 -1.92 2.02", "Hf 1.07 -0.48 3.30", "O -0.49 -1.56 -3.11", "Hf 3.39 -0.57 0.84", "O -0.41 3.49 -0.42", "O -2.99 -1.91 -0.41", "O 2.82 0.39 -2.46", "Hf -1.60 -2.92 -1.75", "O -3.79 0.49 0.09", "O -2.57 0.44 2.83", "O 2.27 3.10 -0.41", "O -1.07 -3.85 0.09", "O 2.88 0.40 2.75", "O -0.53 3.60 2.12", "O 4.16 1.14 0.11", "O -3.01 3.09 -0.43", "Hf -1.59 2.18 3.39", "O 2.13 3.18 2.16", "O -3.29 -1.93 2.19", "O 2.24 -2.15 -3.18", "O -0.52 3.30 -2.97"]}, "notes_on_the_results": {"doubts": ["1 of the search's elastic bands or relaxations gave no result, which could hide a lower path."]}, "warnings_in_any_run_including_those_set_aside": {"cutoff_below_recommended": "The cutoff of 420 eV is below the recommended 500 eV.", "changed_orbitals": "An atom's p, d or f electrons moved to other orbitals or atoms between two SCF runs.", "neb_end_point": "The first end point is at least 1.478 eV higher than another geometry on the same side of the energy maximum, so the barrier from this end point is underestimated.", "lost_moment": "An atom or the cell lost its initial magnetic moment."}, "run_times": ["a first look at one charge, with several r²SCAN relaxations side by side, in our DFT code (97 atoms): 296 s on 16 vCPUs (AMD EPYC).", "a stretch of the search, which is many r²SCAN relaxations and elastic bands, in our DFT code, 4 runs (97 to 289 atoms): 2,986 to 6,420 s each on 16 vCPUs (AMD EPYC).", "r²SCAN single point, in our DFT code, 2 runs (97 atoms): 32 to 33 s each on 16 vCPUs (AMD EPYC).", "r²SCAN single point, at the higher cutoff and on the finer mesh, in our DFT code, 3 runs (289 atoms): 163 to 207 s each on 16 vCPUs (AMD EPYC).", "relaxations in r²SCAN and then in HSE06, in our DFT code (97 atoms): 139 s on 16 vCPUs (AMD EPYC).", "elastic bands in r²SCAN and then in HSE06, with their ends' relaxations, in our DFT code, 2 runs (97 atoms): 621 to 768 s each on 16 vCPUs (AMD EPYC).", "HSE06 single point, in our DFT code (97 atoms): 124 s on 16 vCPUs (AMD EPYC).", "r²SCAN single points that test a closed shell against spin-polarised states, in our DFT code, 3 runs (97 to 289 atoms): 93 to 471 s each on 16 vCPUs (AMD EPYC)."]}